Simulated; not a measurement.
{"series": "Ions by the loss of X from CClBr2X, in the gas", "what_changes": "the ligand X", "about": "These values are gathered from the members' own records, and the series may have further members that aren't given here. A pair of members is compared in the methods that have both. The methods disagree on it if two put it in opposite orders, each by more than any stated margin, and it's otherwise too close to tell if one is within that margin. Signs are counted likewise. A percentage is null where the mean size is within the margin. Agreement between methods doesn't show that they're right.", "quantities": [{"quantity": "the threshold at 0 K of dissociative attachment, with the electron on what is lost, in eV", "methods_and_checks": ["A threshold is the least energy that an electron has to bring for the parts at rest, with no barrier or resonance calculated, and a negative one means that the step gives out energy. Single points in PySCF, in a triple-zeta basis with diffuse functions (quadruple zeta for CCSD(T)), on ωB97X-D3(BJ) structures, with a shared spin–orbit shift and, unless the value is vertical, zero-point energy. A member may never have been made. Each ion has the lowest form that any start reached. Other isomers weren't searched for, and may lie lower. Thresholds of attachment aren't checked against measurements."], "members": [{"member": "e⁻ + CHClBr2 → CClBr2 + H⁻ (X = H)", "ωB97M-V": 3.2, "PBE0-D3(BJ)": 3.18, "r²SCAN-D4": 3.03, "B2GP-PLYP-D3(BJ)": 3.36, "CCSD(T)": 3.25}, {"member": "e⁻ + CFClBr2 → CClBr2 + F⁻ (X = F)", "ωB97M-V": 1.17, "PBE0-D3(BJ)": 1.07, "r²SCAN-D4": 1.04, "B2GP-PLYP-D3(BJ)": 0.99, "CCSD(T)": 1.09}, {"member": "e⁻ + CClBr2I → CClBr2 + I⁻ (X = I)", "ωB97M-V": -1.34, "PBE0-D3(BJ)": -1.42, "r²SCAN-D4": -1.57, "B2GP-PLYP-D3(BJ)": -1.25, "CCSD(T)": -1.3}], "agreement": {"margin": 0.05, "all methods": {"on_each_member's_sign": {"agree": 3, "disagree": 0}, "on_each_pair's_order": {"agree": 3, "disagree": 0}}, "PBE0-D3(BJ) against ωB97M-V": {"on_each_member's_sign": {"agree": 3, "disagree": 0}, "on_each_pair's_order": {"agree": 3, "disagree": 0}, "mean_difference": -0.0667, "mean_absolute_difference_as_percent_of_the_mean_size": 3.5, "mean_absolute_difference_in_changes_between_members_as_percent_of_their_mean_size": 1.8}, "r²SCAN-D4 against ωB97M-V": {"on_each_member's_sign": {"agree": 3, "disagree": 0}, "on_each_pair's_order": {"agree": 3, "disagree": 0}, "mean_difference": -0.177, "mean_absolute_difference_as_percent_of_the_mean_size": 9.3, "mean_absolute_difference_in_changes_between_members_as_percent_of_their_mean_size": 2.2}, "B2GP-PLYP-D3(BJ) against ωB97M-V": {"on_each_member's_sign": {"agree": 3, "disagree": 0}, "on_each_pair's_order": {"agree": 3, "disagree": 0}, "mean_difference": 0.0233, "mean_absolute_difference_as_percent_of_the_mean_size": 7.5, "mean_absolute_difference_in_changes_between_members_as_percent_of_their_mean_size": 7.5}, "CCSD(T) against ωB97M-V": {"on_each_member's_sign": {"agree": 3, "disagree": 0}, "on_each_pair's_order": {"agree": 3, "disagree": 0}, "mean_difference": 0.00333, "mean_absolute_difference_as_percent_of_the_mean_size": 3.0, "mean_absolute_difference_in_changes_between_members_as_percent_of_their_mean_size": 2.9}}}, {"quantity": "the threshold at 0 K of dissociative ionisation, in eV", "methods_and_checks": ["A threshold is the least energy that an electron has to bring for the parts at rest, with no barrier or resonance calculated, and a negative one means that the step gives out energy. Single points in PySCF, in a triple-zeta basis with diffuse functions (quadruple zeta for CCSD(T)), on ωB97X-D3(BJ) structures, with a shared spin–orbit shift and, unless the value is vertical, zero-point energy. A member may never have been made. Each ion has the lowest form that any start reached. Other isomers weren't searched for, and may lie lower. The check that follows covers only the members that are marked as within it. On 16 measured thresholds of dissociative ionisation (of halomethanes, three hydrides and three carbonyls), ωB97M-V is off by a mean of 0.25 eV (2.1%), which passes the limit of 3% that was set beforehand, as do its trends."], "members": [{"member": "e⁻ + CHClBr2 → CClBr2⁺ + H + 2 e⁻ (X = H)", "note": "It's within the check.", "ωB97M-V": 11.81, "PBE0-D3(BJ)": 11.66, "r²SCAN-D4": 11.58, "B2GP-PLYP-D3(BJ)": 11.69, "CCSD(T)": 11.87}, {"member": "e⁻ + CFClBr2 → CClBr2⁺ + F + 2 e⁻ (X = F)", "note": "It's within the check.", "ωB97M-V": 12.35, "PBE0-D3(BJ)": 12.19, "r²SCAN-D4": 12.19, "B2GP-PLYP-D3(BJ)": 12.16, "CCSD(T)": 12.33}, {"member": "e⁻ + CClBr2I → CClBr2⁺ + I + 2 e⁻ (X = I)", "note": "It's within the check.", "ωB97M-V": 9.43, "PBE0-D3(BJ)": 9.45, "r²SCAN-D4": 9.3, "B2GP-PLYP-D3(BJ)": 9.48, "CCSD(T)": 9.54}], "agreement": {"margin": 0.05, "all methods": {"on_each_member's_sign": {"agree": 3, "disagree": 0}, "on_each_pair's_order": {"agree": 3, "disagree": 0}}, "PBE0-D3(BJ) against ωB97M-V": {"on_each_member's_sign": {"agree": 3, "disagree": 0}, "on_each_pair's_order": {"agree": 3, "disagree": 0}, "mean_difference": -0.0967, "mean_absolute_difference_as_percent_of_the_mean_size": 1.0, "mean_absolute_difference_in_changes_between_members_as_percent_of_their_mean_size": 6.2}, "r²SCAN-D4 against ωB97M-V": {"on_each_member's_sign": {"agree": 3, "disagree": 0}, "on_each_pair's_order": {"agree": 3, "disagree": 0}, "mean_difference": -0.173, "mean_absolute_difference_as_percent_of_the_mean_size": 1.5, "mean_absolute_difference_in_changes_between_members_as_percent_of_their_mean_size": 3.4}, "B2GP-PLYP-D3(BJ) against ωB97M-V": {"on_each_member's_sign": {"agree": 3, "disagree": 0}, "on_each_pair's_order": {"agree": 3, "disagree": 0}, "mean_difference": -0.0867, "mean_absolute_difference_as_percent_of_the_mean_size": 1.1, "mean_absolute_difference_in_changes_between_members_as_percent_of_their_mean_size": 8.2}, "CCSD(T) against ωB97M-V": {"on_each_member's_sign": {"agree": 3, "disagree": 0}, "on_each_pair's_order": {"agree": 3, "disagree": 0}, "mean_difference": 0.05, "mean_absolute_difference_as_percent_of_the_mean_size": 0.6, "mean_absolute_difference_in_changes_between_members_as_percent_of_their_mean_size": 4.5}}}, {"quantity": "the threshold at 0 K of dissociative attachment, with the electron on what remains, in eV", "methods_and_checks": ["A threshold is the least energy that an electron has to bring for the parts at rest, with no barrier or resonance calculated, and a negative one means that the step gives out energy. Single points in PySCF, in a triple-zeta basis with diffuse functions (quadruple zeta for CCSD(T)), on ωB97X-D3(BJ) structures, with a shared spin–orbit shift and, unless the value is vertical, zero-point energy. A member may never have been made. Each ion has the lowest form that any start reached. Other isomers weren't searched for, and may lie lower. Thresholds of attachment aren't checked against measurements."], "members": [{"member": "e⁻ + CHClBr2 → CClBr2⁻ + H (X = H)", "ωB97M-V": 1.77, "PBE0-D3(BJ)": 1.71, "r²SCAN-D4": 1.55, "B2GP-PLYP-D3(BJ)": 1.72, "CCSD(T)": 1.68}, {"member": "e⁻ + CFClBr2 → CClBr2⁻ + F (X = F)", "ωB97M-V": 2.31, "PBE0-D3(BJ)": 2.23, "r²SCAN-D4": 2.17, "B2GP-PLYP-D3(BJ)": 2.18, "CCSD(T)": 2.14}, {"member": "e⁻ + CClBr2I → CClBr2⁻ + I (X = I)", "ωB97M-V": -0.61, "PBE0-D3(BJ)": -0.51, "r²SCAN-D4": -0.73, "B2GP-PLYP-D3(BJ)": -0.5, "CCSD(T)": -0.65}], "agreement": {"margin": 0.05, "all methods": {"on_each_member's_sign": {"agree": 3, "disagree": 0}, "on_each_pair's_order": {"agree": 3, "disagree": 0}}, "PBE0-D3(BJ) against ωB97M-V": {"on_each_member's_sign": {"agree": 3, "disagree": 0}, "on_each_pair's_order": {"agree": 3, "disagree": 0}, "mean_difference": -0.0133, "mean_absolute_difference_as_percent_of_the_mean_size": 5.1, "mean_absolute_difference_in_changes_between_members_as_percent_of_their_mean_size": 6.2}, "r²SCAN-D4 against ωB97M-V": {"on_each_member's_sign": {"agree": 3, "disagree": 0}, "on_each_pair's_order": {"agree": 3, "disagree": 0}, "mean_difference": -0.16, "mean_absolute_difference_as_percent_of_the_mean_size": 10.2, "mean_absolute_difference_in_changes_between_members_as_percent_of_their_mean_size": 3.4}, "B2GP-PLYP-D3(BJ) against ωB97M-V": {"on_each_member's_sign": {"agree": 3, "disagree": 0}, "on_each_pair's_order": {"agree": 3, "disagree": 0}, "mean_difference": -0.0233, "mean_absolute_difference_as_percent_of_the_mean_size": 6.2, "mean_absolute_difference_in_changes_between_members_as_percent_of_their_mean_size": 8.2}, "CCSD(T) against ωB97M-V": {"on_each_member's_sign": {"agree": 3, "disagree": 0}, "on_each_pair's_order": {"agree": 3, "disagree": 0}, "mean_difference": -0.1, "mean_absolute_difference_as_percent_of_the_mean_size": 6.4, "mean_absolute_difference_in_changes_between_members_as_percent_of_their_mean_size": 4.5}}}]}